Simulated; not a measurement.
{"series": "Monolayers of SnS's type, with Ge and X above, Ge and Se below", "what_changes": "the element X", "about": "These values are gathered from the members' own records, and the series may have further members that aren't given here. A pair of members is compared in the methods that have both. The methods disagree on it if two put it in opposite orders, each by more than any stated margin, and it's otherwise too close to tell if one is within that margin. Signs are counted likewise. A percentage is null where the mean size is within the margin. Agreement between methods doesn't show that they're right.", "quantities": [{"quantity": "the size of the polarisation along x, in pC/m", "methods_and_checks": ["Plane-wave PAW DFT in VASP, for free-standing layers with static nuclei, each in its method's own structure. Any values in HSE06 or the RPA are instead single points on the r²SCAN+rVV10 structures. Each layer's type of structure is assumed, and it may never have been made in that form. The layer has two puckered planes, in a rectangular cell of 4 atoms. Its polar shift is the metals' along x (armchair), against the chalcogens that they face across the layer. The barrier is the top of the path over the polar form, with that form's lattice held. A free lattice could instead turn its polar axis by way of the form with the shift along the diagonal, which lies far lower. Polarisations, energies and gaps weren't checked against measurements. r²SCAN+rVV10's polar displacements are 21% off those measured in bulk crystals."], "members": [{"member": "GeSe", "note": "In r²SCAN+rVV10 and r²SCAN another form lies lower. In PBEsol and LDA its energies are single points with 20×20 k-points, which is finer than in most cases. Its own record lists a doubt.", "r²SCAN+rVV10": 494.0, "r²SCAN": 513.0, "PBEsol": 285.0, "LDA": 284.0, "HSE06": 489.0}, {"member": "Ge₂SSe (Ge and S above, Ge and Se below)", "note": "In r²SCAN+rVV10 another form lies lower. Its own record lists a doubt.", "r²SCAN+rVV10": 524.0, "r²SCAN": 536.0, "PBEsol": 330.0, "LDA": 328.0, "HSE06": 520.0}], "agreement": {"margin": 2.0, "all methods": {"on_each_member's_sign": {"agree": 2, "disagree": 0}, "on_each_pair's_order": {"agree": 1, "disagree": 0}}, "r²SCAN against r²SCAN+rVV10": {"on_each_member's_sign": {"agree": 2, "disagree": 0}, "on_each_pair's_order": {"agree": 1, "disagree": 0}, "mean_difference": 15.5, "mean_absolute_difference_as_percent_of_the_mean_size": 3.0, "mean_absolute_difference_in_changes_between_members_as_percent_of_their_mean_size": 23.3}, "PBEsol against r²SCAN+rVV10": {"on_each_member's_sign": {"agree": 2, "disagree": 0}, "on_each_pair's_order": {"agree": 1, "disagree": 0}, "mean_difference": -202.0, "mean_absolute_difference_as_percent_of_the_mean_size": 39.6, "mean_absolute_difference_in_changes_between_members_as_percent_of_their_mean_size": 50.0}, "LDA against r²SCAN+rVV10": {"on_each_member's_sign": {"agree": 2, "disagree": 0}, "on_each_pair's_order": {"agree": 1, "disagree": 0}, "mean_difference": -203.0, "mean_absolute_difference_as_percent_of_the_mean_size": 39.9, "mean_absolute_difference_in_changes_between_members_as_percent_of_their_mean_size": 46.7}, "HSE06 against r²SCAN+rVV10": {"on_each_member's_sign": {"agree": 2, "disagree": 0}, "on_each_pair's_order": {"agree": 1, "disagree": 0}, "mean_difference": -4.5, "mean_absolute_difference_as_percent_of_the_mean_size": 0.9, "mean_absolute_difference_in_changes_between_members_as_percent_of_their_mean_size": 3.3}}}, {"quantity": "the barrier to uniform reversal with the lattice held, in meV per cell", "methods_and_checks": ["Plane-wave PAW DFT in VASP, for free-standing layers with static nuclei, each in its method's own structure. Any values in HSE06 or the RPA are instead single points on the r²SCAN+rVV10 structures. Each layer's type of structure is assumed, and it may never have been made in that form. The layer has two puckered planes, in a rectangular cell of 4 atoms. Its polar shift is the metals' along x (armchair), against the chalcogens that they face across the layer. The barrier is the top of the path over the polar form, with that form's lattice held. A free lattice could instead turn its polar axis by way of the form with the shift along the diagonal, which lies far lower. Polarisations, energies and gaps weren't checked against measurements. r²SCAN+rVV10's polar displacements are 21% off those measured in bulk crystals."], "members": [{"member": "GeSe", "note": "In r²SCAN+rVV10 and r²SCAN another form lies lower. In PBEsol and LDA its energies are single points with 20×20 k-points, which is finer than in most cases. Its own record lists a doubt.", "r²SCAN+rVV10": 391.85, "r²SCAN": 500.38, "PBEsol": 22.8, "LDA": 19.46, "HSE06": 366.29}, {"member": "Ge₂SSe (Ge and S above, Ge and Se below)", "note": "In r²SCAN+rVV10 another form lies lower. Its own record lists a doubt.", "r²SCAN+rVV10": 594.57, "r²SCAN": 689.68, "PBEsol": 60.71, "LDA": 51.52, "HSE06": 571.13}], "agreement": {"margin": 0.5, "all methods": {"on_each_member's_sign": {"agree": 2, "disagree": 0}, "on_each_pair's_order": {"agree": 1, "disagree": 0}}, "r²SCAN against r²SCAN+rVV10": {"on_each_member's_sign": {"agree": 2, "disagree": 0}, "on_each_pair's_order": {"agree": 1, "disagree": 0}, "mean_difference": 102.0, "mean_absolute_difference_as_percent_of_the_mean_size": 20.6, "mean_absolute_difference_in_changes_between_members_as_percent_of_their_mean_size": 6.6}, "PBEsol against r²SCAN+rVV10": {"on_each_member's_sign": {"agree": 2, "disagree": 0}, "on_each_pair's_order": {"agree": 1, "disagree": 0}, "mean_difference": -451.0, "mean_absolute_difference_as_percent_of_the_mean_size": 91.5, "mean_absolute_difference_in_changes_between_members_as_percent_of_their_mean_size": 81.3}, "LDA against r²SCAN+rVV10": {"on_each_member's_sign": {"agree": 2, "disagree": 0}, "on_each_pair's_order": {"agree": 1, "disagree": 0}, "mean_difference": -458.0, "mean_absolute_difference_as_percent_of_the_mean_size": 92.8, "mean_absolute_difference_in_changes_between_members_as_percent_of_their_mean_size": 84.2}, "HSE06 against r²SCAN+rVV10": {"on_each_member's_sign": {"agree": 2, "disagree": 0}, "on_each_pair's_order": {"agree": 1, "disagree": 0}, "mean_difference": -24.5, "mean_absolute_difference_as_percent_of_the_mean_size": 5.0, "mean_absolute_difference_in_changes_between_members_as_percent_of_their_mean_size": 1.0}}}, {"quantity": "the energy with no polar shift over the polar form's, on that form's lattice, in meV per cell", "methods_and_checks": ["Plane-wave PAW DFT in VASP, for free-standing layers with static nuclei, each in its method's own structure. Any values in HSE06 or the RPA are instead single points on the r²SCAN+rVV10 structures. Each layer's type of structure is assumed, and it may never have been made in that form. The layer has two puckered planes, in a rectangular cell of 4 atoms. Its polar shift is the metals' along x (armchair), against the chalcogens that they face across the layer. The barrier is the top of the path over the polar form, with that form's lattice held. A free lattice could instead turn its polar axis by way of the form with the shift along the diagonal, which lies far lower. Polarisations, energies and gaps weren't checked against measurements. r²SCAN+rVV10's polar displacements are 21% off those measured in bulk crystals."], "members": [{"member": "GeSe", "note": "In r²SCAN+rVV10 and r²SCAN another form lies lower. In PBEsol and LDA its energies are single points with 20×20 k-points, which is finer than in most cases. Its own record lists a doubt.", "r²SCAN+rVV10": 556.0, "r²SCAN": 737.56, "PBEsol": 29.52, "LDA": 25.92, "HSE06": 518.86}, {"member": "Ge₂SSe (Ge and S above, Ge and Se below)", "note": "In r²SCAN+rVV10 another form lies lower. Its own record lists a doubt.", "r²SCAN+rVV10": 757.12, "r²SCAN": 910.21, "PBEsol": 77.36, "LDA": 67.57, "HSE06": 717.1}], "agreement": {"margin": 0.5, "all methods": {"on_each_member's_sign": {"agree": 2, "disagree": 0}, "on_each_pair's_order": {"agree": 1, "disagree": 0}}, "r²SCAN against r²SCAN+rVV10": {"on_each_member's_sign": {"agree": 2, "disagree": 0}, "on_each_pair's_order": {"agree": 1, "disagree": 0}, "mean_difference": 167.0, "mean_absolute_difference_as_percent_of_the_mean_size": 25.5, "mean_absolute_difference_in_changes_between_members_as_percent_of_their_mean_size": 14.2}, "PBEsol against r²SCAN+rVV10": {"on_each_member's_sign": {"agree": 2, "disagree": 0}, "on_each_pair's_order": {"agree": 1, "disagree": 0}, "mean_difference": -603.0, "mean_absolute_difference_as_percent_of_the_mean_size": 91.9, "mean_absolute_difference_in_changes_between_members_as_percent_of_their_mean_size": 76.2}, "LDA against r²SCAN+rVV10": {"on_each_member's_sign": {"agree": 2, "disagree": 0}, "on_each_pair's_order": {"agree": 1, "disagree": 0}, "mean_difference": -610.0, "mean_absolute_difference_as_percent_of_the_mean_size": 92.9, "mean_absolute_difference_in_changes_between_members_as_percent_of_their_mean_size": 79.3}, "HSE06 against r²SCAN+rVV10": {"on_each_member's_sign": {"agree": 2, "disagree": 0}, "on_each_pair's_order": {"agree": 1, "disagree": 0}, "mean_difference": -38.6, "mean_absolute_difference_as_percent_of_the_mean_size": 5.9, "mean_absolute_difference_in_changes_between_members_as_percent_of_their_mean_size": 1.4}}}, {"quantity": "the polar shift along x, in Å", "methods_and_checks": ["Plane-wave PAW DFT in VASP, for free-standing layers with static nuclei, each in its method's own structure. Any values in HSE06 or the RPA are instead single points on the r²SCAN+rVV10 structures. Each layer's type of structure is assumed, and it may never have been made in that form. The layer has two puckered planes, in a rectangular cell of 4 atoms. Its polar shift is the metals' along x (armchair), against the chalcogens that they face across the layer. The barrier is the top of the path over the polar form, with that form's lattice held. A free lattice could instead turn its polar axis by way of the form with the shift along the diagonal, which lies far lower. Polarisations, energies and gaps weren't checked against measurements. r²SCAN+rVV10's polar displacements are 21% off those measured in bulk crystals."], "members": [{"member": "GeSe", "note": "In r²SCAN+rVV10 and r²SCAN another form lies lower. In PBEsol and LDA its energies are single points with 20×20 k-points, which is finer than in most cases. Its own record lists a doubt.", "r²SCAN+rVV10": 0.577, "r²SCAN": 0.648, "PBEsol": 0.245, "LDA": 0.233}, {"member": "Ge₂SSe (Ge and S above, Ge and Se below)", "note": "In r²SCAN+rVV10 another form lies lower. Its own record lists a doubt.", "r²SCAN+rVV10": 0.647, "r²SCAN": 0.706, "PBEsol": 0.308, "LDA": 0.29}], "agreement": {"margin": 0.01, "all methods": {"on_each_member's_sign": {"agree": 2, "disagree": 0}, "on_each_pair's_order": {"agree": 1, "disagree": 0}}, "r²SCAN against r²SCAN+rVV10": {"on_each_member's_sign": {"agree": 2, "disagree": 0}, "on_each_pair's_order": {"agree": 1, "disagree": 0}, "mean_difference": 0.065, "mean_absolute_difference_as_percent_of_the_mean_size": 10.6, "mean_absolute_difference_in_changes_between_members_as_percent_of_their_mean_size": 17.1}, "PBEsol against r²SCAN+rVV10": {"on_each_member's_sign": {"agree": 2, "disagree": 0}, "on_each_pair's_order": {"agree": 1, "disagree": 0}, "mean_difference": -0.336, "mean_absolute_difference_as_percent_of_the_mean_size": 54.8, "mean_absolute_difference_in_changes_between_members_as_percent_of_their_mean_size": 10.0}, "LDA against r²SCAN+rVV10": {"on_each_member's_sign": {"agree": 2, "disagree": 0}, "on_each_pair's_order": {"agree": 1, "disagree": 0}, "mean_difference": -0.351, "mean_absolute_difference_as_percent_of_the_mean_size": 57.3, "mean_absolute_difference_in_changes_between_members_as_percent_of_their_mean_size": 18.6}}}, {"quantity": "the gap, in eV", "methods_and_checks": ["Plane-wave PAW DFT in VASP, for free-standing layers with static nuclei, each in its method's own structure. Any values in HSE06 or the RPA are instead single points on the r²SCAN+rVV10 structures. Each layer's type of structure is assumed, and it may never have been made in that form. The layer has two puckered planes, in a rectangular cell of 4 atoms. Its polar shift is the metals' along x (armchair), against the chalcogens that they face across the layer. The barrier is the top of the path over the polar form, with that form's lattice held. A free lattice could instead turn its polar axis by way of the form with the shift along the diagonal, which lies far lower. Polarisations, energies and gaps weren't checked against measurements. r²SCAN+rVV10's polar displacements are 21% off those measured in bulk crystals."], "members": [{"member": "GeSe", "note": "In r²SCAN+rVV10 and r²SCAN another form lies lower. In PBEsol and LDA its energies are single points with 20×20 k-points, which is finer than in most cases. Its own record lists a doubt.", "r²SCAN+rVV10": 1.577, "r²SCAN": 1.799, "PBEsol": 0.867, "PBEsol with spin–orbit coupling": 0.84, "LDA": 0.807, "HSE06": 1.878}, {"member": "Ge₂SSe (Ge and S above, Ge and Se below)", "note": "In r²SCAN+rVV10 another form lies lower. Its own record lists a doubt.", "r²SCAN+rVV10": 1.831, "r²SCAN": 1.953, "PBEsol": 1.024, "PBEsol with spin–orbit coupling": 0.986, "LDA": 0.962, "HSE06": 2.168}], "agreement": {"margin": 0.02, "all methods": {"on_each_member's_sign": {"agree": 2, "disagree": 0}, "on_each_pair's_order": {"agree": 1, "disagree": 0}}, "r²SCAN against r²SCAN+rVV10": {"on_each_member's_sign": {"agree": 2, "disagree": 0}, "on_each_pair's_order": {"agree": 1, "disagree": 0}, "mean_difference": 0.172, "mean_absolute_difference_as_percent_of_the_mean_size": 10.1, "mean_absolute_difference_in_changes_between_members_as_percent_of_their_mean_size": 39.4}, "PBEsol against r²SCAN+rVV10": {"on_each_member's_sign": {"agree": 2, "disagree": 0}, "on_each_pair's_order": {"agree": 1, "disagree": 0}, "mean_difference": -0.758, "mean_absolute_difference_as_percent_of_the_mean_size": 44.5, "mean_absolute_difference_in_changes_between_members_as_percent_of_their_mean_size": 38.2}, "PBEsol with spin–orbit coupling against r²SCAN+rVV10": {"on_each_member's_sign": {"agree": 2, "disagree": 0}, "on_each_pair's_order": {"agree": 1, "disagree": 0}, "mean_difference": -0.791, "mean_absolute_difference_as_percent_of_the_mean_size": 46.4, "mean_absolute_difference_in_changes_between_members_as_percent_of_their_mean_size": 42.5}, "LDA against r²SCAN+rVV10": {"on_each_member's_sign": {"agree": 2, "disagree": 0}, "on_each_pair's_order": {"agree": 1, "disagree": 0}, "mean_difference": -0.819, "mean_absolute_difference_as_percent_of_the_mean_size": 48.1, "mean_absolute_difference_in_changes_between_members_as_percent_of_their_mean_size": 39.0}, "HSE06 against r²SCAN+rVV10": {"on_each_member's_sign": {"agree": 2, "disagree": 0}, "on_each_pair's_order": {"agree": 1, "disagree": 0}, "mean_difference": 0.319, "mean_absolute_difference_as_percent_of_the_mean_size": 18.7, "mean_absolute_difference_in_changes_between_members_as_percent_of_their_mean_size": 14.2}}}]}